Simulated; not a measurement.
{"formula": "Pt7Ag", "space_group": "Fm-3m", "property": "orbital make-up of the electronic states", "method": {"name": "r²SCAN, with Löwdin's projections of the states", "program": "our DFT code", "known_error": "In our tests on 61 crystals, our DFT code and VASP agreed within 0.05 eV on a centre and 1 point on a share nine times in ten, but another choice of orbitals often changes a share by 10 to 60% of itself, and typically moves a centre by 0.1 eV, or by 0.3 for an early metal's d and 0.7 for a metal's p."}, "notes": ["Our DFT code projects the states on free atoms' orbitals, made orthogonal by Löwdin's method, and our own script averages over energy, so counts and shares are approximate.", "A shell's centre is the mean energy of the middle 80% of its filled states, over all its element's atoms, and its marks are the means around their 10% and 90% points. Its count includes its share of the bonds, so a formally empty shell has one too.", "Energies are from the Fermi level, and states are counted down to −12 eV. A shell may have gaps between its marks, so its centre is a mean and needn't be a level. Weight in a distant band can pull a mark far out, and the centre too.", "Densities of states are of both spins, and are converged to about 5%, except beside narrow peaks and in dips. Those at the Fermi level are averaged over about 0.1 eV, so beside a steep edge they take in its tail.", "The rest of the states lies in shells that aren't named, such as most elements' outer s, or in no orbital, as between the atoms. Most metals' empty p shells aren't projected on, so their neighbours' counts and shares take in part of that weight.", "These states are calculated without spin–orbit coupling, which would split Pt 5d."], "structure": {"cell": {"a": 7.902}, "sites": [["Pt", "4a", 0, 0, 0], ["Pt", "24d", 0, 0.25, 0.25], ["Ag", "4b", 0.5, 0.5, 0.5]], "relaxed_in": "r²SCAN", "starting_structure": "a calculated one from the Alexandria database"}, "values": {"filled_shells": {"Pt 5d": {"electrons_per_atom": 9.0, "centre_eV": -3.26, "lower_mark_eV": -6.0, "upper_mark_eV": -0.7}, "Ag 4d": {"electrons_per_atom": 9.8, "centre_eV": -4.26, "lower_mark_eV": -6.1, "upper_mark_eV": -1.5}}, "states_at_the_fermi_level_per_eV_per_atom": 1.24, "mean_states_per_eV_per_atom_in_ranges_from_the_fermi_level": {"−1.5 to 0 eV": 1.32, "−0.3 to 0 eV": 1.16, "0 to 0.3 eV": 1.14, "0 to 1.5 eV": 0.51}, "shares_at_the_fermi_level_percent": {"Pt 5d": 95, "Ag 4d": 1, "the rest": 5}, "states_at_the_fermi_level_per_eV_per_atom_of_its_element": {"Pt 5d": 1.34, "Ag 4d": 0.067}}, "ground_state": {"method": "r²SCAN", "program": "our DFT code", "energy_above_hull_meV_per_atom": 6, "magnetic_order": "none"}, "notes_on_the_results": {"notes": ["Within 1.5 eV of the Fermi level the density of states, per eV and atom and averaged over about 0.1 eV, is highest (1.83) at −0.90 eV. Within 1.5 eV of the Fermi level it is lowest (0.26) at +1.00 eV."]}, "run_times": {"this_property": ["Our DFT code, r²SCAN single point with density of states (8 atoms, 8×8×8 k-mesh, 15×15×15 k-mesh for the density of states): 26 s on 4 vCPUs (AMD EPYC)."]}}